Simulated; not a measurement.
{"formula": "TaNi2Zn", "space_group": "P4/mmm", "property": "electric field gradients and quadrupole couplings", "method": {"name": "r²SCAN", "program": "our DFT code", "known_error": "In our tests on 74 crystals, 83 quadrupole couplings of various elements lay typically 10% from the measured ones, and within 25% four times in five, though small ones can be far off."}, "notes": ["The gradients are for atoms at rest. Vzz is the tensor's principal value of largest size. A coupling is the size of eQVzz/h, for the isotope's tabulated quadrupole moment Q (Stone, IAEA, INDC(NDS)-0833, 2021).", "Spin–orbit coupling is left out, which can move the gradients at and beside Ta. In our tests it moved some heavy elements' by next to nothing, and Bi's in Bi₂Se₃ by over half.", "The gradient at Ni is less sure than the known error says. In our repeats of gradients over 0.3 × 10²¹ V/m² that passed our other checks, our DFT code's and VASP's sizes differed by over a quarter at 17 of 48 sites of Ni and 12 of 44 of Ir, against 4% of all others."], "caution": "Some of these results are doubtful; see the notes after them.", "structure": {"cell": {"a": 2.753, "c": 6.757}, "sites": [["Ta", "1a", 0, 0, 0], ["Ni", "2h", 0.5, 0.5, 0.271], ["Zn", "1b", 0, 0, 0.5]], "relaxed_in": "r²SCAN", "starting_structure": "a calculated one from the Alexandria database"}, "values": {"sites": {"Ta": {"Vzz_1e21_V_per_m2": -4.07, "asymmetry": 0.0, "isotope": "181Ta", "quadrupole_coupling_size_MHz": 312, "highest_NQR_line_MHz": 66.9}, "Ni": {"Vzz_1e21_V_per_m2": -1.05, "asymmetry": 0.0, "isotope": "61Ni", "quadrupole_coupling_size_MHz": 4.13, "highest_NQR_line_MHz": 2.06}, "Zn": {"Vzz_1e21_V_per_m2": 0.05, "asymmetry": 0.0, "Vzz_axis": "along c", "isotope": "67Zn", "quadrupole_coupling_size_MHz": 0.144, "highest_NQR_line_MHz": 0.043}}}, "ground_state": {"method": "r²SCAN", "program": "our DFT code", "energy_above_hull_meV_per_atom": 53, "magnetic_order": "none"}, "notes_on_the_results": {"notes": ["At Ta and Ni, a coarser mesh of k-points may change the gradient by up to a quarter, or by 0.04 × 10²¹ V/m² where it is small.", "The remaining notes are on the crystal's structure and ground state.", "Another structure of this formula, one built by analogy with a form of TaCo₂Zn, in space group Fm-3m, lies 29 meV per atom below the crystal."]}, "run_times": {"this_property": ["Our DFT code, r²SCAN single point with electric field gradients (4 atoms, 19,200 k-points): 24 s on 16 vCPUs (Intel Xeon).", "Our DFT code, r²SCAN single point with electric field gradients (4 atoms, 7,744 k-points): 39 s on 4 vCPUs (Intel Xeon).", "Together these used 9.0 vCPU-minutes."]}}